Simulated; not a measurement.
{"material": "amorphous SiO₂/largely crystalline HfO₂ with an oxide layer of 50% Al and 50% Y", "family": "dipole layers between amorphous silica and largely crystalline hafnia", "design": {"dopant": "Y", "codopant": "Al", "share": 50}, "added_cations_1e14_per_cm2": {"Al": 3.63, "Y": 3.63}, "method": "Learned potentials made this structure. NEP89 quenched the two films, and PET-MAD relaxed them, and then, with every mass set to 25 u, melted the middle of the stack at 5000 K, held it at 3200 K for 4.5 ps, cooled it to 1400 K in 9 ps and then to 100 K, and relaxed it. r²SCAN at 500 eV (PAW, Γ point, dipole correction) then relaxed it for up to 12 steps, towards 0.12 eV/Å. Atoms tagged 0 stayed where the potentials put them, and those tagged 2 moved as one body. The undoped stacks' and crystalline oxides' values were calculated beforehand in the DFT code, with the same PAW files. A threshold shift is the vacuum step of a blank, which is the same stack with a layer of HfO₂, less this stack's.", "check_against_measurements": "This method missed its check: for six elements, differences between mean shifts were 0.32 V off, where 0.25 was allowed and predicting no change gives 0.44. That supports a large change's direction, and not its size. The other quantities are unchecked. Measured with Al alone, in other stacks: +40 mV for each 10¹⁴/cm² (Suarez-Segovia et al., IEEE Electron Device Letters), and +0.12 V for 0.56 nm of its oxide (Zheng et al., IEEE Transactions on Electron Devices, 2022). Measured with Y alone, in other stacks: −0.14 V for 0.1 nm of its oxide, and −0.22 V for 0.7 nm (Zheng et al., IEEE Transactions on Electron Devices, 2022).", "limits": "There is no silicon channel, gate metal or fixed charge, and the layer was put at the interface by hand. The potentials have no explicit long-range electrostatics. PET-MAD's energies favour large dipoles more than r²SCAN's do, so it probably exaggerates differences between layers. The slab's free faces can set its gap. The melt's height is fixed by an assumed volume for each oxide, which the added thickness mostly repeats.", "note": "This is one small glass. Its step scatters from glass to glass by 0.6 to 1.2 V, depending on the layer, so only the mean of many is a prediction. A state's shares are as the DFT code divides it among the atoms, and another division would give other shares.", "zero_of_the_shifts": "The blank only adds HfO₂ to HfO₂, which should shift nothing, yet its vacuum step lies 0.26 ± 0.05 V from that of the stack with no layer, for an unknown cause. So the zero of these shifts is unsure by about that much, and those from the blank were mostly more negative than the measured ones. This layer's mean shift is negative from the blank and positive from the stack with no layer, so the calculation doesn't show which way it moves a threshold.", "threshold_shift_of_all_cells_V": {"mean": -0.181, "standard_error": 0.07, "cells": 128, "mean_from_the_stack_with_no_layer": 0.084}, "r2SCAN": {"vacuum_step_hafnia_less_silica_eV": -1.549, "slab_gap_eV": 4.374, "highest_filled_state_shares": {"Si": 0.01, "O": 0.94, "Hf": 0.03, "Al": 0.01, "Y": 0.0}, "lowest_empty_state_shares": {"Si": 0.0, "O": 0.41, "Hf": 0.59, "Al": 0.01, "Y": 0.0}, "threshold_shift_V": 0.301, "largest_force_left_eV_per_angstrom": 0.114, "dopants": {"Al": {"effective_coordination_number": 4.36, "oxygen_bond_angstrom": 1.816, "share_of_its_oxygens_on_Si": 0.07, "share_of_its_oxygens_on_Hf": 0.67}, "Y": {"effective_coordination_number": 4.83, "oxygen_bond_angstrom": 2.232, "share_of_its_oxygens_on_Si": 0.42, "share_of_its_oxygens_on_Hf": 0.53}}, "Si_O_Si_bridges": 43, "oxygens_on_one_Si": 10, "O_O_bonds": 0}, "structure_from_the_learned_potentials": {"cell_angstrom": [10.5, 10.5, 29.0], "elements": "Si O O O O O O Si O Si O O Si O Si Si O O O O O O O Si O Si Si Si O Si O O Si O Si O O O Si Si O O O O O O Si Si O O O O O O Si Si O O O O O Si Si O O O O Si O Si O Si Hf O O Hf O O Hf Hf Hf O O Hf O O Hf O O O O O O Hf Hf O O Hf O O O O O O O O Hf O O Hf O O Hf Hf O O Hf O O O O O O Hf O Hf O O O Hf O O O Hf Hf Hf Hf O O O O O Hf Hf O O O Al O Y Y O Y O O O Y Al Al O O O Al O", "tags": "11101010101011101001100101010110001111101001011000011100110100110100000121111222111222112121221211121112111222122122121122212111121221212121222211111111111111111111", "positions_angstrom": [[0.129, 3.549, 13.868], [2.119, 8.999, 12.613], [0.716, 2.953, 12.499], [4.388, 4.452, 6.239], [4.561, 7.608, 19.69], [7.135, 4.186, 6.172], [2.939, 1.811, 11.939], [8.097, 5.47, 6.548], [5.326, 2.829, 11.414], [2.338, 1.19, 5.984], [6.68, 1.405, 9.912], [5.652, 2.505, 7.617], [5.254, 7.027, 9.695], [6.726, 6.372, 10.155], [9.121, 6.036, 13.175], [0.326, 8.301, 8.609], [7.513, 8.956, 11.407], [5.387, 7.601, 8.217], [7.51, 8.94, 7.15], [7.741, 1.996, 12.274], [3.866, 6.057, 12.48], [2.685, 3.723, 7.952], [7.8, 0.941, 7.741], [1.838, 2.888, 11.377], [9.202, 10.196, 5.595], [6.912, 2.566, 11.056], [0.176, 9.542, 5.926], [2.969, 5.847, 11.201], [9.549, 5.746, 5.847], [4.299, 1.586, 11.064], [9.366, 8.116, 9.44], [5.148, 8.707, 5.955], [6.307, 1.23, 8.388], [0.181, 9.492, 7.54], [1.254, 8.343, 11.404], [9.331, 4.434, 13.376], [10.195, 8.749, 11.787], [3.893, 6.169, 9.875], [7.33, 5.086, 9.308], [5.132, 10.328, 6.211], [7.755, 6.574, 13.856], [1.743, 5.409, 6.011], [5.978, 4.854, 8.453], [2.488, 4.316, 11.069], [0.517, 6.892, 7.818], [3.671, 1.777, 9.534], [0.058, 0.749, 15.4], [0.481, 6.482, 6.244], [0.49, 7.967, 5.459], [2.345, 2.781, 5.526], [3.814, 0.568, 5.666], [5.069, 8.306, 10.65], [1.385, 8.739, 9.785], [7.033, 6.211, 17.948], [2.765, 4.144, 6.381], [6.256, 7.944, 6.886], [7.616, 3.871, 10.334], [9.319, 0.658, 16.444], [8.501, 5.274, 8.123], [5.089, 0.194, 11.544], [6.557, 0.323, 5.549], [7.849, 10.387, 6.479], [5.852, 9.235, 11.686], [8.982, 6.559, 11.623], [1.267, 0.123, 5.354], [1.209, 2.444, 9.912], [5.297, 0.058, 7.837], [2.272, 2.344, 8.697], [1.971, 1.234, 7.567], [5.749, 4.013, 7.063], [7.004, 6.656, 6.268], [8.901, 8.106, 11.006], [10.007, 2.371, 23.211], [4.672, 9.057, 17.691], [7.115, 9.912, 14.894], [3.232, 7.636, 18.094], [9.52, 2.75, 18.664], [3.609, 4.12, 23.637], [2.167, 7.619, 22.116], [4.758, 5.868, 23.204], [3.104, 4.125, 18.166], [10.159, 0.434, 19.225], [7.194, 0.679, 20.007], [10.005, 5.871, 23.219], [6.007, 5.869, 21.619], [6.049, 0.618, 23.585], [0.761, 2.226, 19.505], [7.1, 7.595, 20.017], [8.858, 7.622, 23.646], [1.777, 5.777, 17.782], [8.861, 0.627, 23.645], [4.782, 0.709, 19.125], [8.858, 4.119, 23.641], [4.756, 9.366, 23.209], [0.94, 9.411, 19.566], [0.757, 9.364, 21.634], [7.54, 9.398, 18.121], [8.351, 4.265, 17.951], [9.604, 5.718, 19.044], [0.8, 4.122, 23.584], [1.999, 0.641, 20.069], [4.522, 4.058, 19.606], [1.672, 4.217, 19.887], [3.285, 9.367, 21.822], [1.887, 7.41, 19.832], [10.086, 2.15, 14.618], [2.077, 9.245, 14.6], [8.536, 2.372, 21.822], [0.801, 0.621, 23.584], [7.422, 7.621, 22.112], [5.849, 7.461, 15.569], [3.609, 7.619, 23.636], [10.008, 9.37, 23.221], [5.748, 5.905, 19.558], [8.535, 9.373, 21.835], [3.281, 5.869, 21.82], [8.438, 0.792, 18.29], [0.764, 2.37, 21.628], [4.467, 5.88, 17.737], [4.357, 2.877, 17.126], [0.755, 5.874, 21.632], [3.288, 2.368, 21.827], [6.05, 4.126, 23.584], [5.836, 2.378, 19.488], [3.61, 0.617, 23.64], [5.838, 9.363, 19.359], [7.12, 2.279, 17.944], [3.929, 9.822, 15.2], [2.025, 2.409, 17.998], [7.423, 0.622, 22.117], [9.872, 8.275, 19.663], [8.534, 5.872, 21.831], [6.049, 7.615, 23.58], [8.602, 7.52, 18.479], [7.42, 4.122, 22.112], [0.536, 6.029, 15.936], [4.756, 2.369, 23.216], [5.872, 2.143, 14.822], [6.01, 2.375, 21.634], [2.095, 9.324, 17.937], [0.799, 7.621, 23.594], [6.01, 9.365, 21.627], [2.171, 4.119, 22.111], [2.172, 0.618, 22.113], [7.121, 4.207, 19.874], [5.538, 8.624, 13.169], [9.598, 7.557, 16.704], [5.86, 5.919, 16.5], [1.637, 0.602, 15.732], [7.686, 1.459, 14.316], [5.557, 6.303, 13.592], [2.01, 7.616, 15.696], [3.456, 0.57, 17.238], [10.234, 6.81, 14.114], [1.608, 6.751, 11.318], [10.427, 9.868, 14.508], [8.718, 8.398, 14.942], [5.54, 9.109, 14.916], [5.458, 3.426, 15.832], [4.922, 5.002, 15.195], [1.108, 4.44, 14.779], [9.607, 4.8, 16.544], [0.797, 5.864, 19.641], [6.83, 4.332, 16.529]]}, "structure_after_r2SCAN": {"cell_angstrom": [10.5, 10.5, 29.0], "elements": "Si O O O O O O Si O Si O O Si O Si Si O O O O O O O Si O Si Si Si O Si O O Si O Si O O O Si Si O O O O O O Si Si O O O O O O Si Si O O O O O Si Si O O O O Si O Si O Si Hf O O Hf O O Hf Hf Hf O O Hf O O Hf O O O O O O Hf Hf O O Hf O O O O O O O O Hf O O Hf O O Hf Hf O O Hf O O O O O O Hf O Hf O O O Hf O O O Hf Hf Hf Hf O O O O O Hf Hf O O O Al O Y Y O Y O O O Y Al Al O O O Al O", "tags": "11101010101011101001100101010110001111101001011000011100110100110100000121111222111222112121221211121112111222122122121122212111121221212121222211111111111111111111", "positions_angstrom": [[0.112, 3.954, 13.804], [2.087, 9.267, 12.536], [0.696, 3.254, 12.477], [4.388, 4.452, 6.239], [4.484, 8.29, 19.522], [7.135, 4.186, 6.172], [2.903, 2.018, 11.934], [8.097, 5.47, 6.548], [5.296, 2.951, 11.318], [2.338, 1.19, 5.984], [6.717, 1.459, 9.903], [5.652, 2.505, 7.617], [5.239, 7.093, 9.709], [6.687, 6.399, 10.153], [9.038, 6.362, 13.131], [0.326, 8.301, 8.609], [7.502, 9.177, 11.312], [5.387, 7.601, 8.217], [7.51, 8.94, 7.15], [7.646, 2.144, 12.314], [3.865, 6.098, 12.446], [2.685, 3.723, 7.952], [7.8, 0.941, 7.741], [1.784, 3.062, 11.333], [9.202, 10.196, 5.595], [6.884, 2.648, 11.024], [0.176, 9.542, 5.926], [2.925, 5.974, 11.185], [9.549, 5.746, 5.847], [4.238, 1.731, 11.038], [9.349, 8.202, 9.388], [5.148, 8.707, 5.955], [6.307, 1.23, 8.388], [0.181, 9.492, 7.54], [1.232, 8.5, 11.389], [9.276, 4.772, 13.321], [10.17, 8.956, 11.717], [3.832, 6.322, 9.863], [7.32, 5.128, 9.301], [5.132, 10.328, 6.211], [7.679, 6.92, 13.8], [1.743, 5.409, 6.011], [5.978, 4.854, 8.453], [2.417, 4.47, 10.935], [0.517, 6.892, 7.818], [3.646, 1.805, 9.511], [0.015, 1.21, 15.318], [0.481, 6.482, 6.244], [0.49, 7.967, 5.459], [2.345, 2.781, 5.526], [3.814, 0.568, 5.666], [5.102, 8.382, 10.665], [1.388, 8.773, 9.758], [6.962, 6.829, 17.823], [2.765, 4.144, 6.381], [6.256, 7.944, 6.886], [7.634, 3.931, 10.334], [9.27, 1.106, 16.358], [8.501, 5.274, 8.123], [5.017, 0.337, 11.443], [6.557, 0.323, 5.549], [7.849, 10.387, 6.479], [5.846, 9.435, 11.605], [8.917, 6.787, 11.564], [1.267, 0.123, 5.354], [1.192, 2.488, 9.904], [5.297, 0.058, 7.837], [2.272, 2.344, 8.697], [1.971, 1.234, 7.567], [5.749, 4.013, 7.063], [7.004, 6.656, 6.268], [8.879, 8.31, 10.935], [9.922, 3.054, 23.056], [4.637, 9.701, 17.495], [7.054, 10.356, 14.802], [3.156, 8.289, 17.912], [9.478, 3.388, 18.544], [3.524, 4.803, 23.483], [2.081, 8.301, 21.961], [4.672, 6.551, 23.049], [3.062, 4.797, 18.12], [10.129, 1.117, 19.116], [7.119, 1.353, 19.854], [9.92, 6.553, 23.065], [5.922, 6.552, 21.464], [5.964, 1.301, 23.431], [0.734, 2.889, 19.347], [7.04, 8.252, 19.866], [8.772, 8.304, 23.492], [1.709, 6.422, 17.673], [8.775, 1.31, 23.491], [4.715, 1.319, 19.006], [8.773, 4.802, 23.487], [4.67, 10.048, 23.055], [0.903, 10.088, 19.419], [0.671, 10.046, 21.48], [7.46, 10.045, 17.984], [8.312, 4.89, 17.852], [9.534, 6.394, 18.909], [0.715, 4.805, 23.43], [1.958, 1.32, 19.917], [4.426, 4.762, 19.596], [1.611, 4.894, 19.75], [3.199, 10.05, 21.667], [1.809, 8.079, 19.676], [10.023, 2.619, 14.599], [2.043, 9.758, 14.474], [8.451, 3.054, 21.668], [0.715, 1.303, 23.43], [7.337, 8.303, 21.958], [5.727, 7.944, 15.482], [3.523, 8.301, 23.482], [9.922, 10.052, 23.067], [5.675, 6.58, 19.435], [8.45, 10.055, 21.68], [3.196, 6.552, 21.666], [8.396, 1.413, 18.205], [0.678, 3.052, 21.474], [4.396, 6.493, 17.65], [4.51, 3.48, 17.33], [0.67, 6.556, 21.478], [3.202, 3.05, 21.673], [5.964, 4.808, 23.43], [5.727, 3.049, 19.269], [3.524, 1.299, 23.486], [5.77, 10.015, 19.203], [7.113, 2.909, 17.784], [3.887, 10.345, 15.002], [2.007, 3.092, 17.833], [7.338, 1.304, 21.963], [9.807, 9.0, 19.404], [8.449, 6.554, 21.677], [5.963, 8.298, 23.426], [8.525, 8.179, 18.287], [7.335, 4.804, 21.958], [0.494, 6.537, 15.804], [4.67, 3.051, 23.062], [5.752, 2.555, 14.965], [5.924, 3.058, 21.479], [2.081, 9.995, 17.803], [0.714, 8.304, 23.439], [5.924, 10.047, 21.473], [2.086, 4.801, 21.957], [2.087, 1.3, 21.959], [7.039, 4.856, 19.709], [5.543, 8.941, 13.118], [9.498, 8.103, 16.494], [5.79, 6.463, 16.426], [1.6, 1.119, 15.619], [7.595, 1.912, 14.397], [5.468, 6.681, 13.555], [1.996, 8.181, 15.629], [3.463, 1.179, 17.065], [10.166, 7.203, 13.986], [1.593, 6.908, 11.416], [10.401, 10.354, 14.385], [8.675, 8.867, 14.689], [5.474, 9.567, 14.82], [5.47, 3.945, 15.882], [4.799, 5.455, 15.225], [1.07, 4.908, 14.672], [9.606, 5.341, 16.445], [0.73, 6.54, 19.483], [6.859, 4.95, 16.367]]}, "run_times": ["melt and quench of 2 cells with the learned potential PET-MAD, 64 runs (164 atoms): 1,967 to 5,320 s each on 4 vCPUs (AMD EPYC, Intel Xeon).", "r²SCAN relaxation, 128 runs (164 atoms): 101 to 835 s each on 16 vCPUs (AMD EPYC, Intel Xeon).", "HSE06 single point, 4 runs (164 atoms): 487 to 615 s each on 16 vCPUs (AMD EPYC)."]}